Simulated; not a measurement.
{"formula": "NiNb2O6", "space_group": "C2/m", "property": "effective masses", "method": {"name": "r²SCAN+U without spin–orbit coupling or phonons, as the bare bands' conductivity masses, averaged over each edge's carriers at 300 K", "program": "The DFT code and BoltzTraP2 26.3.1", "known_error": "We have no test on magnets, whose masses depend strongly on the functional and the U."}, "notes": ["A carrier's mass is the harmonic mean over directions.", "The distance to the next band is the least at one k-point, among the states within 0.1 eV of the edge.", "The moments are held in their order, which a real crystal may have lost at 300 K. Another order, even of nearly the same energy, can halve or double a heavy mass.", "Values are capped at 50 mₑ. A heavier mass is only rough, and the interpolation's noise can make it far too light.", "These masses can depend strongly on the U, and with the same U two codes differed by a quarter in one of our tests. Real carriers in such a crystal may hop as small polarons, which are left out.", "Coordinates of k are in the reciprocal axes of the conventional cell.", "The remaining notes are on the crystal's structure and ground state.", "In our tests on oxides of divalent Mn or Ni, the gap in r²SCAN with a U was mostly too narrow, by up to 1.8 eV.", "r²SCAN+U can choose the wrong magnetic order, or give one to a crystal that really has none."], "values": {"electron_mass_mₑ": 1.5, "electron_masses_by_direction_mₑ": {"along b": 0.67, "at 2° from c": 2.3, "at 2° from the normal to the bc plane": 22}, "electron_density_of_states_mass_mₑ": 3.9, "effective_density_of_conduction_states_at_300_K_per_cm3": 1.9e+20, "conduction_bottom_at": "zone-boundary point k = (0.5, 0.5, 0)", "distance_to_the_next_conduction_band_of_its_spin_eV": 0.29, "hole_mass_mₑ": 2.1, "hole_masses_by_direction_mₑ": {"along b": 0.81, "at 2° from [101]": 5.0, "at 14° from [10−1]": "over 50"}, "hole_density_of_states_mass_mₑ": 4.3, "effective_density_of_valence_states_at_300_K_per_cm3": 2.3e+20, "valence_top_at": "zone-boundary point k = (0, 0, 0.5)", "distance_to_the_next_valence_band_of_its_spin_eV": 0.25}, "structure": {"cell": {"a": 9.07, "b": 6.591, "c": 7.371, "beta": 112.35}, "sites": [["Ni", "4i", 0.3407, 0, 0.8377], ["Nb", "2a", 0, 0, 0], ["Nb", "2c", 0, 0, 0.5], ["Nb", "4i", 0.3457, 0, 0.3155], ["O", "4g", 0, 0.2908, 0], ["O", "4i", 0.1057, 0, 0.3011], ["O", "4i", 0.2332, 0, 0.0396], ["O", "4i", 0.4327, 0, 0.6236], ["O", "8j", 0.1571, 0.2003, 0.6593]], "relaxed_in": "r²SCAN+U (U = 2.4 eV on Ni)", "starting_structure": "a calculated one from the Materials Project"}, "ground_state": {"method": "r²SCAN+U", "program": "dft", "energy_above_hull_meV_per_atom": 65, "magnetic_order": "antiferromagnetic"}, "notes_on_the_results": {"notes": ["Holes, whose edge lies at the zone-boundary point k = (0, 0, 0.5): 0.81 mₑ along b, 5.05 at 2° from [101] and 91 at 14° from [10−1], with a harmonic mean of 2.07. Their density-of-states mass, with all bands and valleys, is 4.33 mₑ. At the edge's own wavevector, the next band of its spin lies 0.40 eV lower. Among the states within 0.1 eV of the edge, that vertical distance falls to about 0.25 eV.", "The remaining notes are on the crystal's structure and ground state.", "The crystal lies 65 meV per atom above another structure of this formula, a measured one (COD 2002316) in space group Pbcn."]}, "run_times": {"this_property": ["r²SCAN+U single point with band energies, 5 runs (18 atoms, 192 k-points, spin-polarised): from 33 s (bands at 84 k-points) to 1.9 min (bands at 320 k-points) on 16 vCPUs (AMD EPYC), summing to 6.3 min.", "BoltzTraP2, band interpolation and Boltzmann transport (18 atoms, 10 bands, 594 irreducible k-points): 12 s on 4 vCPUs (Intel Xeon).", "Together these used 1.7 vCPU-hours."]}}